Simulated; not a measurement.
{"material": "GaN with Sc on 50% of the cation sites, with the dopants in quasi-random arrangement 3, stress-free", "series": ["GaN with 24 Sc on cation sites, in a cell of 48 formula units, stress-free: the dopants' arrangement changes", "GaN with n Sc on cation sites, in a cell of 48 formula units, with the dopants in quasi-random arrangement 3, stress-free: the number n changes"], "method": "Plane-wave PAW DFT in our DFT code, with static nuclei, in a neutral periodic cell of 48 formula units, Ga24Sc24N48. Structures were searched with the learned potential PET-MAD, which also proposed the steps, and relaxed on r²SCAN+rVV10's forces at the k-point (¼, ¼, ¼). Values in r²SCAN, PBEsol and LDA are each relaxed again in that functional, on its own lattice, and HSE06's are single points on the r²SCAN+rVV10 structures. Energies, gaps and charges are taken on four k-points that include Γ, after a search for lower electronic states, which also tries spin in the main method, and in the others if the gap is narrow. A gap is between the last filled and the first empty level there, a defect's included. The smooth cutoff is centred at 570 eV, or 510 eV in HSE06. The cell's size and c/a are free, and it keeps its hexagonal or cubic shape. The cations are in one fixed quasi-random arrangement. Coordinations are Hoppe's effective ones, with their weighted bond lengths. The layered structure is the wurtzite's own cell, relaxed with each column's mean buckling held at zero, so it needn't be a minimum. Rock salt and zinc blende have a quasi-random arrangement of their own. Two cells' levels are lined up by the mean electrostatic potential at their N atoms. There is no vibrational, surface or interface energy.", "known_errors": ["The checks against measurements give mean differences, for r²SCAN+rVV10 unless another method is named. Our marks were set beforehand. A value's is in brackets, and changes between compositions or stresses have to be within 50% of their size, with 80% going the right way.", "The lattice constant a, against AlScN and GaScN films: 0.8% off on 13 values (mark 1%); the changes are 31% off; 9 of 9 go the right way. This met our marks.", "The ratio c/a, against AlScN, AlBN, GaScN and ZnMgO films: 0.9% off on 20 values (mark 1.5%); the changes are 33% off; 12 of 12 go the right way. This met our marks.", "The HSE06 gap, against AlScN, AlBN, AlYN and ZnMgO films: 12% off on 13 values (mark 10%); the changes are 39% off; 7 of 8 go the right way. This missed our marks.", "The dopant's share past which rock salt is lower than wurtzite, against where it first appears in films: 33% off on 4 values (mark 25%). This missed our marks. It's 49% against 35 to 40% in AlScN, 37% against 58% in ZnMgO, and 19% against 30% in AlCrN.", "Other dopants weren't checked, nor the effects of vacancies or strain.", "VASP's r²SCAN+rVV10 differs by 1% on 7 energies (of 339 meV per formula unit on average).", "In undoped crystals, on 33 energies (of 350 meV per formula unit on average), the differences from the RPA are 3% for r²SCAN+rVV10, 5% for r²SCAN, 9% for PBEsol, 6% for LDA and 4% for HSE06.", "A doped cell's stress-free phases are searched twice, the second time harder. So a lower form may remain.", "Another quasi-random arrangement of the dopants changed 36 energies between phases by 5% on average, and 27 meV per formula unit at most."], "energy_over_the_wurtzite_phase_meV_per_formula_unit": {"layered hexagonal (held flat)": {"r²SCAN+rVV10": 78.8, "r²SCAN": 90.3, "PBEsol": 63.8, "LDA": 57.8, "HSE06": 87.4, "methods_agree_on_the_sign": "yes"}, "rock salt": {"r²SCAN+rVV10": 135.8, "r²SCAN": 191.1, "PBEsol": 120.0, "LDA": 100.3, "HSE06": 193.2, "methods_agree_on_the_sign": "yes"}, "zinc blende": {"r²SCAN+rVV10": 97.9, "r²SCAN": 95.0, "PBEsol": 91.4, "LDA": 96.1, "HSE06": 99.1, "methods_agree_on_the_sign": "yes"}}, "lowest_of_these": {"r²SCAN+rVV10": "wurtzite", "r²SCAN": "wurtzite", "PBEsol": "wurtzite", "LDA": "wurtzite", "HSE06": "wurtzite"}, "changes": {"from": "GaN with Sc on 50% of the cation sites, stress-free", "the wurtzite phase's own energy, in meV per formula unit": {"r²SCAN+rVV10": -1.0, "r²SCAN": -0.8, "PBEsol": -0.7, "LDA": -1.3, "HSE06": -0.8, "methods_agree_on_the_sign": "too close to tell"}, "the layered hexagonal (held flat) phase's energy over the wurtzite phase's, in meV per formula unit": {"r²SCAN+rVV10": 0.1, "r²SCAN": -0.3, "PBEsol": -0.5, "LDA": 0.2, "HSE06": -0.5, "methods_agree_on_the_sign": "too close to tell"}, "the rock salt phase's energy over the wurtzite phase's, in meV per formula unit": {"r²SCAN+rVV10": 0.8, "r²SCAN": 0.5, "PBEsol": 0.5, "LDA": 1.1, "HSE06": 0.6, "methods_agree_on_the_sign": "too close to tell"}, "the zinc blende phase's energy over the wurtzite phase's, in meV per formula unit": {"r²SCAN+rVV10": -0.8, "r²SCAN": -1.1, "PBEsol": -1.2, "LDA": -0.6, "HSE06": -0.9, "methods_agree_on_the_sign": "too close to tell"}, "the wurtzite phase's gap, in eV": {"r²SCAN+rVV10": -0.11, "r²SCAN": -0.09, "PBEsol": -0.11, "LDA": -0.18, "HSE06": -0.12, "methods_agree_on_the_sign": "yes"}, "the wurtzite phase's last filled and first empty levels, in eV": {"HSE06": [0.05, -0.07]}}, "phases": {"wurtzite": {"search": "PET-MAD relaxed 51 starts, of which 51 kept this phase, and r²SCAN+rVV10 refined 2.", "r²SCAN+rVV10": {"a_A": 3.387, "c_A": 5.079, "c_over_a": 1.5, "mean_u": 0.4015, "least_and_most_buckling_of_a_column_A": [0.4, 0.6], "volume_per_cation_site_A3": 25.23, "by_element": {"Ga": {"coordination": 4.0, "bond_A": 1.966, "bader_charge_e": 1.63}, "Sc": {"coordination": 4.0, "bond_A": 2.088, "bader_charge_e": 1.89}, "N": {"coordination": 3.9, "bond_A": 2.017, "bader_charge_e": -1.76}}}, "r²SCAN": {"a_A": 3.386, "c_A": 5.122}, "PBEsol": {"a_A": 3.387, "c_A": 5.062}, "LDA": {"a_A": 3.367, "c_A": 4.969}, "gap_eV": {"r²SCAN+rVV10": 2.96, "r²SCAN": 3.02, "PBEsol": 2.52, "LDA": 2.56, "HSE06": 3.73}}, "layered hexagonal (held flat)": {"r²SCAN+rVV10": {"a_A": 3.52, "c_A": 4.507, "c_over_a": 1.28, "mean_u": 0.5, "least_and_most_buckling_of_a_column_A": [0.0, 0.0], "volume_per_cation_site_A3": 24.17, "by_element": {"Ga": {"coordination": 4.2, "bond_A": 2.022, "bader_charge_e": 1.66}, "Sc": {"coordination": 4.8, "bond_A": 2.136, "bader_charge_e": 1.89}, "N": {"coordination": 4.4, "bond_A": 2.077, "bader_charge_e": -1.77}}}, "r²SCAN": {"a_A": 3.525, "c_A": 4.522}, "PBEsol": {"a_A": 3.519, "c_A": 4.493}, "LDA": {"a_A": 3.489, "c_A": 4.447}, "gap_eV": {"r²SCAN+rVV10": 1.89, "r²SCAN": 1.91, "PBEsol": 1.49, "LDA": 1.45, "HSE06": 2.69}, "last_filled_and_first_empty_levels'_shifts_from_the_wurtzite_phase_eV": {"HSE06": [0.84, -0.21]}}, "rock salt": {"search": "PET-MAD relaxed 51 starts, of which 51 kept this phase, and r²SCAN+rVV10 refined 2.", "r²SCAN+rVV10": {"a_A": 4.363, "volume_per_cation_site_A3": 20.76, "by_element": {"Ga": {"coordination": 5.9, "bond_A": 2.152, "bader_charge_e": 1.68}, "Sc": {"coordination": 6.0, "bond_A": 2.203, "bader_charge_e": 1.91}, "N": {"coordination": 5.9, "bond_A": 2.177, "bader_charge_e": -1.79}}}, "r²SCAN": {"a_A": 4.372}, "PBEsol": {"a_A": 4.358}, "LDA": {"a_A": 4.319}, "gap_eV": {"r²SCAN+rVV10": 1.73, "r²SCAN": 1.75, "PBEsol": 1.28, "LDA": 1.23, "HSE06": 2.51}, "last_filled_and_first_empty_levels'_shifts_from_the_wurtzite_phase_eV": {"HSE06": [0.63, -0.59]}}, "zinc blende": {"search": "PET-MAD relaxed 51 starts, of which 51 kept this phase, and r²SCAN+rVV10 refined 2.", "r²SCAN+rVV10": {"a_A": 4.677, "volume_per_cation_site_A3": 25.57, "by_element": {"Ga": {"coordination": 4.0, "bond_A": 1.971, "bader_charge_e": 1.6}, "Sc": {"coordination": 4.0, "bond_A": 2.082, "bader_charge_e": 1.87}, "N": {"coordination": 3.9, "bond_A": 2.019, "bader_charge_e": -1.74}}}, "r²SCAN": {"a_A": 4.686}, "PBEsol": {"a_A": 4.672}, "LDA": {"a_A": 4.63}, "gap_eV": {"r²SCAN+rVV10": 3.16, "r²SCAN": 3.19, "PBEsol": 2.74, "LDA": 2.74, "HSE06": 3.96}, "last_filled_and_first_empty_levels'_shifts_from_the_wurtzite_phase_eV": {"HSE06": [-0.38, -0.15]}}}, "r²SCAN+rVV10_structure_of_the_wurtzite_phase": {"cell_A": [[10.161, 0.0, 0.0], [0.0, 11.733, 0.0], [0.0, 0.0, 10.158]], "fractional_positions": {"Ga": "0.9989 0.0036 0.0020; 0.1679 0.2451 0.0041; 0.1729 0.4077 0.2586; 0.0041 0.0037 0.5042; 0.1755 0.2485 0.5042; 0.1747 0.9230 0.7609; 0.3311 0.0075 0.0101; 0.3374 0.1713 0.2533; 0.4981 0.2528 0.5115; 0.3334 0.1609 0.7546; 0.4972 0.4194 0.7586; 0.3274 0.4912 0.0049; 0.5049 0.9208 0.2531; 0.3398 0.4981 0.5023; 0.3385 0.6642 0.7596; 0.4931 0.9244 0.7546; 0.8378 0.2421 0.0024; 0.6642 0.0088 0.5097; 0.8261 0.2476 0.5071; 0.6631 0.1710 0.7551; 0.8308 0.4094 0.7604; 0.8393 0.7595 0.0116; 0.8308 0.9251 0.2585; 0.6665 0.6721 0.7630", "Sc": "0.0010 0.1675 0.2549; 0.0031 0.1664 0.7407; 0.1772 0.4123 0.7412; 0.0071 0.4895 0.9992; 0.1630 0.7511 0.9823; 0.0033 0.6640 0.2453; 0.1639 0.9198 0.2367; 0.9988 0.4898 0.4932; 0.1692 0.7528 0.5086; 0.9891 0.6623 0.7473; 0.4955 0.2466 0.9873; 0.4961 0.4122 0.2449; 0.3350 0.0053 0.4892; 0.4938 0.7580 0.9883; 0.3308 0.6637 0.2412; 0.5009 0.7503 0.5042; 0.6705 0.9970 0.9912; 0.6617 0.1611 0.2500; 0.8286 0.4105 0.2411; 0.6673 0.5021 0.9823; 0.6622 0.6720 0.2343; 0.6653 0.4972 0.5101; 0.8286 0.7543 0.4840; 0.8345 0.9163 0.7383", "N": "0.9875 0.0004 0.1945; 0.1765 0.2488 0.1978; 0.0010 0.1705 0.4652; 0.1795 0.4099 0.4555; 0.0141 0.9934 0.6959; 0.1812 0.2419 0.6937; 0.0024 0.1661 0.9504; 0.1764 0.4035 0.9436; 0.0103 0.4877 0.2093; 0.1655 0.7506 0.1891; 0.0025 0.6644 0.4569; 0.1590 0.9216 0.4417; 0.9923 0.4882 0.7044; 0.1737 0.7533 0.7221; 0.9864 0.6632 0.9563; 0.1676 0.9301 0.9572; 0.3438 0.0085 0.2058; 0.4940 0.2439 0.1896; 0.3382 0.1777 0.4459; 0.4966 0.4112 0.4532; 0.3336 0.0003 0.6958; 0.4967 0.2521 0.7091; 0.3205 0.1610 0.9447; 0.4893 0.4197 0.9503; 0.3224 0.4913 0.1954; 0.4925 0.7636 0.1947; 0.3326 0.6594 0.4485; 0.5124 0.9220 0.4472; 0.3476 0.5078 0.6947; 0.5003 0.7536 0.7179; 0.3311 0.6518 0.9533; 0.4856 0.9305 0.9448; 0.6679 0.9911 0.1954; 0.8310 0.2420 0.1936; 0.6607 0.1695 0.4577; 0.8266 0.4040 0.4465; 0.6555 0.0077 0.7052; 0.8206 0.2520 0.6988; 0.6766 0.1685 0.9474; 0.8364 0.4022 0.9547; 0.6627 0.5012 0.1879; 0.8371 0.7633 0.2107; 0.6618 0.6627 0.4402; 0.8323 0.9355 0.4565; 0.6665 0.5021 0.7249; 0.8190 0.7454 0.6894; 0.6770 0.6821 0.9597; 0.8482 0.9136 0.9421"}}, "run_times": ["one phase's search with PET-MAD, and its r²SCAN+rVV10 relaxations in our DFT code, 6 runs (96 atoms): 107 to 250 s each on 8 vCPUs (AMD EPYC, Intel Xeon).", "one route's r²SCAN+rVV10 relaxations and elastic bands in our DFT code, with starts and steps from PET-MAD (96 atoms): 952 s on 8 vCPUs (Intel Xeon).", "r²SCAN+rVV10 single points in our DFT code, with a search for lower electronic states and Bader charges (96 atoms): 2,319 s on 8 vCPUs (Intel Xeon).", "the phases, bands and saddle relaxed again in r²SCAN, in our DFT code, with steps from PET-MAD (96 atoms): 1,605 s on 8 vCPUs (Intel Xeon).", "r²SCAN single points in our DFT code, with a search for lower electronic states (96 atoms): 990 s on 8 vCPUs (Intel Xeon).", "the phases, bands and saddle relaxed again in PBEsol, in our DFT code, with steps from PET-MAD (96 atoms): 387 s on 8 vCPUs (Intel Xeon).", "PBEsol single points in our DFT code, with a search for lower electronic states (96 atoms): 212 s on 8 vCPUs (Intel Xeon).", "the phases, bands and saddle relaxed again in LDA, in our DFT code, with steps from PET-MAD (96 atoms): 497 s on 8 vCPUs (Intel Xeon).", "LDA single points in our DFT code, with a search for lower electronic states (96 atoms): 480 s on 8 vCPUs (Intel Xeon).", "HSE06 single points in our DFT code, with a search for lower electronic states (96 atoms): 1,561 s on 16 vCPUs (Intel Xeon)."]}